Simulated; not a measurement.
{"formula": "Li3RuO4", "space_group": "P2/c", "property": "band gap", "method": {"name": "HSE06, without phonons or spin–orbit coupling", "program": "dft", "known_error": "In our one test on a magnet of a 4d or 5d metal HSE06's gap was about 2 eV wider than the measured one, and in 44 magnetic insulators of 3d metals it missed by 0.7 eV on average."}, "notes": ["Whether the gap is direct is judged in the zone of the magnetic cell, which is twice as large as the crystal's primitive cell and folds its bands.", "Excitations within a partly filled d shell can absorb light far below this gap.", "The remaining notes are on the crystal's structure and ground state.", "r²SCAN can choose the wrong magnetic order, or give one to a crystal that really has none."], "caution": "The crystal's structure or ground state is in some doubt; see the notes after the results.", "structure": {"cell": {"a": 5.085, "b": 5.857, "c": 5.077, "beta": 110.24}, "sites": [["Li", "2e", 0, 0.1051, 0.25], ["Li", "2e", 0, 0.6345, 0.25], ["Li", "2f", 0.5, 0.879, 0.25], ["Ru", "2f", 0.5, 0.3553, 0.25], ["O", "4g", 0.2574, 0.1377, 0.0198], ["O", "4g", 0.2748, 0.3893, 0.4939]], "relaxed_in": "r²SCAN", "starting_structure": "a measured one from the Crystallography Open Database"}, "values": {"band_gap_eV": 2.82, "gap_type": "indirect, but nearly direct", "least_direct_gap_eV": 2.84}, "ground_state": {"method": "r²SCAN", "program": "dft", "energy_above_hull_meV_per_atom": 0, "band_gap_eV": 1.48, "magnetic_order": "antiferromagnetic"}, "notes_on_the_results": {"notes": ["The remaining notes are on the crystal's structure and ground state.", "The ground state leaves out spin–orbit coupling, which is strong on Ru, and can change or remove the moments, and with them the order and any gap."]}, "run_times": {"this_property": ["HSE06 single point with band energies (32 atoms, 24 k-points, bands at 10 k-points, spin-polarised): 47 s on 16 vCPUs (AMD EPYC)."]}}